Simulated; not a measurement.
{"formula": "CaAu6Ga", "space_group": "P4/mmm", "property": "orbital make-up of the electronic states", "method": {"name": "r²SCAN, with Löwdin's projections of the states", "program": "our DFT code", "known_error": "In our tests on 61 crystals, our DFT code and VASP agreed within 0.05 eV on a centre and 1 point on a share nine times in ten, but another choice of orbitals often changes a share by 10 to 60% of itself, and typically moves a centre by 0.1 eV, or by 0.3 for an early metal's d and 0.7 for a metal's p."}, "notes": ["Our DFT code projects the states on free atoms' orbitals, made orthogonal by Löwdin's method, and our own script averages over energy, so counts and shares are approximate.", "A shell's centre is the mean energy of the middle 80% of its filled states, over all its element's atoms, and its marks are the means around their 10% and 90% points. Its count includes its share of the bonds, so a formally empty shell has one too.", "Energies are from the Fermi level, and states are counted down to −12 eV, or −17 for Ga 4s and Ga 4p. A shell may have gaps between its marks, so its centre is a mean and needn't be a level. Weight in a distant band can pull a mark far out, and the centre too.", "Densities of states are of both spins, and are converged to about 5%, except beside narrow peaks and in dips. Those at the Fermi level are averaged over about 0.1 eV, so beside a steep edge they take in its tail.", "The empty d shell of Ca is projected on for the shares, and not for the counts.", "The d shell of Ca is wide enough to take in part of the neighbours' states, so its weight at the Fermi level can be too high.", "These states are calculated without spin–orbit coupling, which would split Au 5d."], "caution": "Some of these results are doubtful; see the notes after them.", "structure": {"cell": {"a": 3.967, "c": 10.293}, "sites": [["Ca", "1a", 0, 0, 0], ["Au", "2h", 0.5, 0.5, 0.1285], ["Au", "4i", 0, 0.5, 0.3278], ["Ga", "1b", 0, 0, 0.5]], "relaxed_in": "r²SCAN", "starting_structure": "a calculated one from the Alexandria database"}, "values": {"filled_shells": {"Au 5d": {"electrons_per_atom": 9.7, "centre_eV": -4.6, "lower_mark_eV": -6.3, "upper_mark_eV": -2.9}, "Ga 4s": {"electrons_per_atom": 1.5, "centre_eV": -6.65, "lower_mark_eV": -9.5, "upper_mark_eV": -1.0}, "Ga 4p": {"electrons_per_atom": 2.4, "centre_eV": -4.18, "lower_mark_eV": -7.3, "upper_mark_eV": -0.4}}, "states_at_the_fermi_level_per_eV_per_atom": 0.33, "mean_states_per_eV_per_atom_in_ranges_from_the_fermi_level": {"−1.5 to 0 eV": 0.26, "−0.3 to 0 eV": 0.42, "0 to 0.3 eV": 0.26, "0 to 1.5 eV": 0.35}, "shares_at_the_fermi_level_percent": {"Ga 4p": 22, "Au 5d": 20, "Ca 3d": 10, "Ga 4s": 4, "the rest": 44}, "states_at_the_fermi_level_per_eV_per_atom_of_its_element": {"Ca 3d": 0.27, "Au 5d": 0.089, "Ga 4s": 0.095, "Ga 4p": 0.57}}, "ground_state": {"method": "r²SCAN", "program": "our DFT code", "energy_above_hull_meV_per_atom": 61, "magnetic_order": "none"}, "notes_on_the_results": {"notes": ["Within 1.5 eV of the Fermi level the density of states, per eV and atom and averaged over about 0.1 eV, is highest (0.44) at +1.20 eV. Within 1.5 eV of the Fermi level it is lowest (0.16) at −1.05 eV.", "The rest of the states lies in shells that aren't named, such as most elements' outer s, or in no orbital, as between the atoms. At the Fermi level it is so large that the named shells are a poor description. Most metals' empty p shells aren't projected on, so their neighbours' counts and shares take in part of that weight."]}, "run_times": {"this_property": ["Our DFT code, r²SCAN single point with density of states, 2 runs (8 atoms, 324 k-points, 2,023-point k-mesh for the density of states): 9 to 22 s each on 16 vCPUs.", "Of these, the runs added for the analysis of the shells (methods run: r²SCAN) used 5.9 vCPU-minutes.", "Of these, the runs added for the analysis of the Fermi level (methods run: r²SCAN) used 2.4 vCPU-minutes.", "A calculation may also rest on runs that weren't added for it."]}}